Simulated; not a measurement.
{"formula": "Na2LiAlF6", "space_group": "P2_1/c", "property": "electric field gradients and quadrupole couplings", "method": {"name": "r²SCAN", "program": "dft", "known_error": "In our tests on 74 crystals, 83 quadrupole couplings of various elements lay typically 10% from the measured ones, and within 25% four times in five, though small ones can be far off."}, "notes": ["The gradients are for atoms at rest. Vzz is the tensor's principal value of largest size. A coupling is the size of eQVzz/h, for the isotope's tabulated quadrupole moment Q (Stone, IAEA, INDC(NDS)-0833, 2021). A site's number counts its element's sites in the structure's order.", "The remaining notes are on the crystal's structure and ground state.", "The gap of a halide in r²SCAN is typically 25 to 35% too narrow, by our tests."], "caution": "Some of these results are doubtful; see the notes after them.", "structure": {"cell": {"a": 5.222, "b": 5.338, "c": 9.063, "beta": 125.05}, "sites": [["Na", "4e", 0.239, 0.0468, 0.7497], ["Li", "2a", 0, 0, 0], ["Al", "2d", 0.5, 0, 0.5], ["F", "4e", 0.1816, 0.1935, 0.4605], ["F", "4e", 0.2674, 0.7225, 0.457], ["F", "4e", 0.3432, 0.0217, 0.2636]], "relaxed_in": "r²SCAN", "starting_structure": "a measured one from the Crystallography Open Database"}, "values": {"sites": {"Na": {"Vzz_1e21_V_per_m2": -0.55, "asymmetry": 0.41, "isotope": "23Na", "quadrupole_coupling_size_MHz": 1.38, "highest_NQR_line_MHz": 0.71}, "Li": {"Vzz_1e21_V_per_m2": -0.017, "asymmetry": 0.96, "isotope": "7Li", "quadrupole_coupling_size_MHz": 0.016, "highest_NQR_line_MHz": 0.009}, "Al": {"Vzz_1e21_V_per_m2": -0.081, "asymmetry": 0.4, "Vzz_axis": "at 24° to its shortest bond (to F)", "isotope": "27Al", "quadrupole_coupling_size_MHz": 0.287, "highest_NQR_line_MHz": 0.084}, "F1": {"Vzz_1e21_V_per_m2": 6.09, "asymmetry": 0.09}, "F2": {"Vzz_1e21_V_per_m2": 6.15, "asymmetry": 0.09}, "F3": {"Vzz_1e21_V_per_m2": 6.16, "asymmetry": 0.09}}}, "ground_state": {"method": "r²SCAN", "program": "dft", "energy_above_hull_meV_per_atom": 0, "magnetic_order": "none"}, "notes_on_the_results": {"notes": ["By Löwdin's projections, Al's p orbital along the axis of Vzz holds 0.39 electrons, and the two across it 0.38 each on average. These counts move charge from anions to cations, so they compare only between sites with like neighbours, and to about 0.03 electron. In our tests an imbalance of under 0.2 electron followed the gradient poorly.", "Where the asymmetry is near 1, Vzz's sign and axis say little.", "The remaining notes are on the crystal's structure and ground state.", "Learned potentials relaxed some other structures of this formula and put them higher, and DFT didn't calculate them, so one may still be lower."]}, "run_times": {"this_property": ["r²SCAN single point with electric field gradients (20 atoms, 200 k-points): 6 s on 16 vCPUs (AMD EPYC).", "r²SCAN single point (20 atoms, 200 k-points): 10 s on 16 vCPUs (AMD EPYC).", "Together these used 4.3 vCPU-minutes."]}}